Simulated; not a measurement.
{"formula": "BaAl2(CO3)2(OH)4·3H2O", "space_group": "P-1", "property": "band gap", "method": {"name": "HSE06, without phonons or spin–orbit coupling, but for the values that name the coupling", "program": "dft"}, "structure": {"cell": {"a": 5.633, "b": 9.577, "c": 10.229, "alpha": 116.02, "beta": 95.12, "gamma": 93.28}, "sites": [["Ba", "2i", 0.2238, 0.1368, 0.6712], ["Al", "1a", 0, 0, 0], ["Al", "1c", 0, 0.5, 0], ["Al", "1d", 0.5, 0, 0], ["Al", "1e", 0.5, 0.5, 0], ["H", "2i", 0.0598, 0.214, 0.4039], ["H", "2i", 0.0959, 0.5196, 0.7039], ["H", "2i", 0.1545, 0.7481, 0.499], ["H", "2i", 0.2003, 0.7848, 0.8046], ["H", "2i", 0.2367, 0.4221, 0.417], ["H", "2i", 0.236, 0.2829, 0.0009], ["H", "2i", 0.2542, 0.7061, 0.9657], ["H", "2i", 0.2959, 0.2143, 0.1708], ["H", "2i", 0.347, 0.5601, 0.6781], ["H", "2i", 0.4301, 0.3284, 0.4457], ["C", "2i", 0.28, 0.9568, 0.2281], ["C", "2i", 0.3107, 0.5982, 0.2779], ["O", "2i", 0.0417, 0.8275, 0.546], ["O", "2i", 0.0716, 0.9624, 0.1672], ["O", "2i", 0.0939, 0.5713, 0.2122], ["O", "2i", 0.1819, 0.5764, 0.6596], ["O", "2i", 0.2223, 0.8619, 0.9073], ["O", "2i", 0.2293, 0.3558, 0.9566], ["O", "2i", 0.2598, 0.6253, 0.9985], ["O", "2i", 0.2741, 0.1492, 0.0646], ["O", "2i", 0.2973, 0.9379, 0.3437], ["O", "2i", 0.3063, 0.3242, 0.3693], ["O", "2i", 0.3496, 0.6493, 0.4161], ["O", "2i", 0.4729, 0.9698, 0.1715], ["O", "2i", 0.493, 0.572, 0.2054]], "relaxed_in": "r²SCAN+rVV10", "starting_structure": "a calculated one from the Materials Project"}, "values": {"band_gap_eV": 7.39, "gap_type": "direct", "valence_top_at": "Γ", "conduction_bottom_at": "Γ", "least_direct_gap_eV": 7.39, "band_gap_with_spin_orbit_eV": 7.39}, "ground_state": {"method": "r²SCAN+rVV10", "program": "dft", "energy_above_hull_meV_per_atom": 0, "band_gap_eV": 6.03, "magnetic_order": "none"}, "notes_on_the_results": {"notes": ["Spin–orbit coupling doesn't change the gap in r²SCAN on this structure, and so is taken not to change HSE06's."], "on_the_method": {"known_error": "In our tests on 19 crystals other than halides to which it gave over 6 eV, HSE06 missed the measured gap, mostly an edge of absorption, by 0.65 eV on average, and was usually too narrow."}}, "run_times": {"this_property": ["HSE06 single point with band energies (56 atoms, 12 k-points, bands at 4 k-points): 39 s on 16 vCPUs (AMD EPYC).", "r²SCAN single point, 2 runs (56 atoms): 11 s (24 k-points) and 26 s (96 k-points) on 16 vCPUs (AMD EPYC).", "r²SCAN single point with band energies, 2 runs (56 atoms, 24 k-points): 12 s (bands at 7 k-points) and 37 s (bands at 80 k-points) on 16 vCPUs (AMD EPYC).", "r²SCAN+SOC single point with band energies (56 atoms, 24 k-points, with a search for the band edges over many further k-points): 40 s on 16 vCPUs (AMD EPYC).", "Together these used 44 vCPU-minutes.", "Of these, the runs added for a study of the band edges with spin–orbit coupling (methods run: r²SCAN, r²SCAN+SOC) used 34 vCPU-minutes.", "A calculation may also rest on runs that weren't added for it."]}}